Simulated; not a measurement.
{"formula": "BaNiO3", "space_group": "P6_3/mmc", "property": "point defect", "of": {"defect": "Ni vacancy"}, "method": {"name": "HSE06 supercell at one k-point, with the atoms held where r²SCAN left them after a search in PBEsol, and corrected for its size", "program": "VASP 6.6.1, with our DFT code for the band gap and the permittivities, and pydefect 0.10.1 for the correction", "known_error": "This sort of defect wasn't checked systematically, but donors' levels deeper than 0.1 eV were 0.3 eV from measured ones on average, and anion vacancies' 0.5 eV."}, "notes": ["Charges from +2 to −4 were calculated, in a supercell of 60 atoms whose images lie 9.6 Å apart. There, at one mean-value k-point, away from Γ, VASP relaxed 42 defect structures with PBEsol, and then, with r²SCAN, the best at each charge that the defect held. A relaxation stops, often at its first step in the second functional, once it is predicted to gain under 4 meV more in the first or 8 meV in the second, and that gain is counted. One that runs out of steps may have up to 50 meV left. The size correction (after Kumagai and Oba) uses a static permittivity of 12 to 103 by axis.", "VASP then ran HSE06 on six of the defect's structures and on the perfect cell, with the atoms held. Those are the states that were stable in r²SCAN or might become so, and the hybrid hasn't tested any other charge. The valence-band top is the perfect cell's highest level, moved by r²SCAN's step from its k-point to the true top, and the gap of 3.3 eV is HSE06's by our DFT code.", "At a charge of −2 or above, the vacancy's holes can bond the anions around it in many ways. So further starting structures brought those anions together, or moved one towards the empty site. The most promising new structures, if any, were also relaxed in r²SCAN, and count where it finds them clearly lower. A still lower one isn't ruled out.", "Each charge's spin was chosen at a k-point that splits degenerate levels, and in PBEsol unless another came close there, so a higher one may be the true one. Only the nearest neighbours are listed, so longer bonds may be left out. The host's Ni may turn high-spin beside a defect, which wasn't sought, so lower states may have been missed.", "In such a compound of Ni, HSE06's gap may be too wide as well as too narrow, and the levels' depths err with it.", "The remaining notes are on the crystal's structure and ground state.", "The gap in r²SCAN is typically 20 to 30% too narrow, by our tests."], "caution": "Some of these results are doubtful; see the notes after them.", "structure": {"cell": {"a": 5.65, "c": 4.779}, "sites": [["Ba", "2c", "1/3", "2/3", 0.25], ["Ni", "2a", 0, 0, 0], ["O", "6h", 0.8533, 0.7066, 0.25]], "relaxed_in": "r²SCAN", "starting_structure": "a measured one from the Crystallography Open Database"}, "values": {"host_band_gap_eV": 3.25, "stable_charges": null, "transition_levels": [{"charges": "+2/0", "above_valence_band_eV": null, "below_conduction_band_eV": null}, {"charges": "0/-1", "above_valence_band_eV": null, "below_conduction_band_eV": null}, {"charges": "-1/-4", "above_valence_band_eV": null, "below_conduction_band_eV": null}]}, "ground_state": {"method": "r²SCAN", "program": "our DFT code", "energy_above_hull_meV_per_atom": 0, "magnetic_order": "none"}, "notes_on_the_results": {"notes": ["In a hybrid, at least one of this crystal's defects came out stable throughout the gap with its spin spread over many atoms. So the host's own atoms probably take moments in any cell that has spin, which then lies far too low beside those that were run without it. No charge or level here is settled.", "As the Fermi level rises through the gap, the defect's charge seems to go from +2 to 0, then −1, then −4. (+2/0) isn't settled, and came out 1.49 eV above the valence-band top and 1.76 eV below the conduction-band bottom. It takes more than one electron at once, but there the charge +1 lies 0.03 eV higher, so near that a negative U isn't shown. (0/−1) isn't settled, and came out 1.51 eV above the valence-band top and 1.74 eV below the conduction-band bottom. (−1/−4) isn't settled: at a charge of −3, the search for a trapped hole found only one that has at most a quarter of its orbital on any one atom, and whose depth this method can't give. Whatever that state's energy, the charges −2 and −4 cross 1.65 eV above the valence-band top and 1.60 eV below the conduction-band bottom. The charge of −1 may not be stable at all, since the state at a charge of −3 may lie lower.", "Counting from the valence-band top, the study from r²SCAN's energies, in the same gap, has (+2/+1) at 1.02 eV; (+1/0) at 1.24 eV; (0/−1) at 1.52 eV; (−1/−2) at 1.75 eV; (−2/−4) unsettled at 2.02 eV. Not all of that study's levels are settled.", "At a charge of −4, its 6 nearest O (at first 1.87 Å away) move about 0.25 Å outwards. At a charge of −1, with one unpaired electron and 57% of the atoms' spin on two O, its 6 nearest O (at first 1.87 Å away) move by up to 0.4 Å outwards and 0.5 Å inwards, and two O have formed a bond of 1.44 Å. At a charge of 0, with two unpaired electrons and 70% of the atoms' spin on two O, its 6 nearest O (at first 1.87 Å away) move by up to 0.5 Å outwards and 0.6 Å inwards, and two O have formed a bond of 1.41 Å. At a charge of +2, one O atom nearby moves 1.3 Å, and then has 2 O at 1.46 Å, and 5 atoms have between them formed 3 O–O bonds of 1.46 Å.", "At a charge of 0, HSE06 leaves a force of 2.0 eV/Å, net of any in the perfect cell, on an atom, so that state might gain up to some tenths of an eV by relaxing.", "These further numbers aren't settled. By HSE06's own states, at +2, +1, 0, −1, −2 and −4, (−1/−4) lies 1.49 eV below the conduction-band bottom."]}, "run_times": {"this_property": ["Our DFT code, r²SCAN single point (10 atoms, 80 k-points): 6 s on 4 vCPUs (AMD EPYC).", "Our DFT code, HSE06 single point with band energies (10 atoms, 80 k-points, bands at 2 k-points): 32 s on 16 vCPUs (AMD EPYC).", "Our DFT code, r²SCAN single point with band energies (10 atoms, 150 k-points, bands at 4 k-points): 6 s on 4 vCPUs (AMD EPYC).", "Our DFT code, r²SCAN DFPT Γ-point phonons, permittivity and Born charges with their ground state (10 atoms, 150 k-points, further k-points of its own for the field's response): 18 s on 16 vCPUs (AMD EPYC).", "Our DFT code, r²SCAN DFPT Γ-point phonons with their ground state (10 atoms, 576 k-points): 37 s on 16 vCPUs (AMD EPYC).", "pydefect, finite-size charge corrections, 51 runs: 2 to 7 s each on 4 vCPUs, summing to 2.6 min.", "Its runs, timed or not, include those on the perfect crystal, and the semilocal search for the defect's structures."]}}